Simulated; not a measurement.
{"formula": "CaY2MoO6", "space_group": "P1", "property": "infrared spectrum", "method": {"name": "r²SCAN+U (U = 2.7 eV on Mo), from the harmonic vibrations at Γ and the Born charges, with those charges from Berry phases, and with the electronic permittivity in HSE06", "program": "dft", "known_error": "In our tests of r²SCAN on 200 measured infrared and Raman lines of 41 crystals, half of the frequencies were within 1.6% and nine in ten within 7%, soft ones worst, but no intensity was compared with a measurement; none of those tests was on a magnet."}, "notes": ["In our tests HSE06's electronic permittivity was 5% below the measured one in MnO, and 7 to 25% below PBEsol+U's in four oxides.", "By symmetry, the optical modes are 27A, seen in both Raman and infrared spectra.", "Only a few kinds of bond are examined in naming a mode's motion, so it may also stretch others.", "The lines are at their harmonic, transverse frequencies. Stability away from Γ wasn't calculated. Intensities are areas, averaged over directions and for a mole of the formula as it's written. A relative one has the largest as 100. Only the main shares of the kinetic energy are given.", "The remaining notes are on the crystal's structure and ground state.", "The gap in r²SCAN+U may be too narrow, but a U on Mo or W can also open a gap in a crystal that is really a metal.", "r²SCAN+U can choose the wrong magnetic order, or give one to a crystal that really has none."], "values": {"infrared_active_lines": 27, "strongest_line_cm-1": 414, "its_intensity_km_per_mol": 1759, "total_intensity_km_per_mol": 9314, "highest_polar_longitudinal_frequency_cm-1": 684, "lines": [{"frequency_cm-1": 153, "symmetry": "A", "relative_intensity": 0, "raman_active": true, "kinetic_energy": "Y 68%, Mo 19%"}, {"frequency_cm-1": 182, "symmetry": "A", "relative_intensity": 1, "raman_active": true, "kinetic_energy": "Y 82%"}, {"frequency_cm-1": 188, "symmetry": "A", "relative_intensity": 0, "raman_active": true, "kinetic_energy": "Y 75%"}, {"frequency_cm-1": 211, "symmetry": "A", "relative_intensity": 15, "raman_active": true, "kinetic_energy": "Y 60%"}, {"frequency_cm-1": 218, "symmetry": "A", "relative_intensity": 10, "raman_active": true, "kinetic_energy": "Y 53%, Mo 24%"}, {"frequency_cm-1": 228, "symmetry": "A", "relative_intensity": 8, "raman_active": true, "kinetic_energy": "Y 44%, Ca 27%, Mo 16%"}, {"frequency_cm-1": 236, "symmetry": "A", "relative_intensity": 22, "raman_active": true, "kinetic_energy": "O 59%, Ca 23%"}, {"frequency_cm-1": 254, "symmetry": "A", "relative_intensity": 6, "raman_active": true, "kinetic_energy": "O 56%, Ca 26%"}, {"frequency_cm-1": 257, "symmetry": "A", "relative_intensity": 21, "raman_active": true, "kinetic_energy": "O 48%, Ca 42%"}, {"frequency_cm-1": 274, "symmetry": "A", "relative_intensity": 17, "raman_active": true, "kinetic_energy": "Ca 47%, O 36%"}, {"frequency_cm-1": 288, "symmetry": "A", "relative_intensity": 12, "raman_active": true, "kinetic_energy": "O 47%, Ca 38%"}, {"frequency_cm-1": 307, "symmetry": "A", "relative_intensity": 13, "raman_active": true, "kinetic_energy": "O 79%"}, {"frequency_cm-1": 322, "symmetry": "A", "relative_intensity": 28, "raman_active": true, "kinetic_energy": "O 66%, Mo 22%"}, {"frequency_cm-1": 329, "symmetry": "A", "relative_intensity": 26, "raman_active": true, "kinetic_energy": "O 79%"}, {"frequency_cm-1": 336, "symmetry": "A", "relative_intensity": 11, "raman_active": true, "kinetic_energy": "O 76%, Mo 16%"}, {"frequency_cm-1": 370, "symmetry": "A", "relative_intensity": 41, "raman_active": true, "kinetic_energy": "O 83%"}, {"frequency_cm-1": 375, "symmetry": "A", "relative_intensity": 62, "raman_active": true, "kinetic_energy": "O 86%"}, {"frequency_cm-1": 402, "symmetry": "A", "relative_intensity": 8, "raman_active": true, "kinetic_energy": "O 96%"}, {"frequency_cm-1": 414, "symmetry": "A", "relative_intensity": 100, "raman_active": true, "kinetic_energy": "O 89%", "motion": "stretches Mo–O"}, {"frequency_cm-1": 428, "symmetry": "A", "relative_intensity": 50, "raman_active": true, "kinetic_energy": "O 93%", "motion": "stretches Mo–O"}, {"frequency_cm-1": 456, "symmetry": "A", "relative_intensity": 50, "raman_active": true, "kinetic_energy": "O 92%", "motion": "stretches Mo–O"}, {"frequency_cm-1": 480, "symmetry": "A", "relative_intensity": 2, "raman_active": true, "kinetic_energy": "O 97%"}, {"frequency_cm-1": 495, "symmetry": "A", "relative_intensity": 3, "raman_active": true, "kinetic_energy": "O 97%", "motion": "stretches Mo–O"}, {"frequency_cm-1": 497, "symmetry": "A", "relative_intensity": 16, "raman_active": true, "kinetic_energy": "O 95%", "motion": "stretches Mo–O"}, {"frequency_cm-1": 507, "symmetry": "A", "relative_intensity": 4, "raman_active": true, "kinetic_energy": "O 97%"}, {"frequency_cm-1": 568, "symmetry": "A", "relative_intensity": 1, "raman_active": true, "kinetic_energy": "O 100%"}, {"frequency_cm-1": 648, "symmetry": "A", "relative_intensity": 0, "raman_active": true, "kinetic_energy": "O 100%", "motion": "stretches Mo–O"}]}, "structure": {"cell": {"a": 5.63, "b": 5.645, "c": 5.876, "alpha": 117.83, "beta": 90.37, "gamma": 119.49}, "sites": [["Ca", "1a", 0, 0, 0], ["Y", "1a", 0.2138, 0.4358, 0.6507], ["Y", "1a", 0.7241, 0.4449, 0.1681], ["Mo", "1a", 0.5152, 0.0247, 0.5377], ["O", "1a", 0.137, 0.5384, 0.331], ["O", "1a", 0.323, 0.2008, 0.8075], ["O", "1a", 0.4068, 0.1875, 0.3407], ["O", "1a", 0.5988, 0.9314, 0.8152], ["O", "1a", 0.7756, 0.9236, 0.3403], ["O", "1a", 0.8839, 0.4915, 0.8176]], "relaxed_in": "r²SCAN+U (U = 2.7 eV on Mo)", "starting_structure": "a calculated one from the Alexandria database"}, "ground_state": {"method": "r²SCAN+U", "program": "dft", "energy_above_hull_meV_per_atom": 73, "magnetic_order": "antiferromagnetic"}, "notes_on_the_results": {"notes": ["The Born charges, as means over directions and each element's atoms, are 2.60 for Ca, 3.83 for Y, 4.42 for Mo and −2.45 for O. A line's dipole needn't follow from the mean Born charges, since their principal values run from 2.85 to 4.25 for Y and from −3.85 to −1.41 for O."]}, "run_times": {"this_property": ["r²SCAN+U finite-difference Γ-point phonons with their ground state (20 atoms, 60 k-points, spin-polarised): 38 min on 16 vCPUs (Intel Xeon).", "r²SCAN+U single point with Berry-phase polarisation, 61 runs (20 atoms, 100 k-points, spin-polarised): 22 to 96 s each on 16 vCPUs, summing to 61 min.", "HSE06 single point (20 atoms, 18 k-points, spin-polarised): 4.6 min on 16 vCPUs (Intel Xeon).", "HSE06 DFPT permittivity and Born charges with their ground state (20 atoms, 18 k-points, further k-points of its own for the field's response, spin-polarised): 8.2 min on 32 vCPUs (Intel Xeon).", "Together these used 32 vCPU-hours."]}}